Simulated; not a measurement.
{"material": "amorphous Al₅₁Si₂₇Hf₁₁Ta₁₁ oxide", "family": "amorphous high-κ oxides", "design": {"base": "Al", "second": "Ta", "second_percent": 11, "third": "Hf", "third_percent": 11, "fourth": "Si", "fourth_percent": 27, "nitrogen": 0}, "nominal_atomic_percent": {"Al": 18.21, "Hf": 3.93, "O": 64.29, "Si": 9.64, "Ta": 3.93}, "method": "One cell of this glass, which learned potentials quenched from the melt and DFT then relaxed. One cell's values scatter about the glass's. Springs kept the hot anions from pairing. So fast a quench leaves more disorder than a real glass has, and the composition may really crystallise or unmix. VASP then calculated the cells in r²SCAN+rVV10 at one k-point, without spin. A cell counts as relaxed if no force is over 0.15 eV/Å. A learned potential proposes how the ions follow a strain or a field, and directions in which it slides are pinned. That can leave one cell's modulus a fifth too high. The moduli are Voigt's averages, an upper bound. Neighbours are counted within 1.32 times the cation's usual distance to its three nearest anions, and their means are over the cations. The mean bond length averages each kind of bond's median. The formation energy is from the elements' crystals and molecules, whose runs had their own cutoff and k-meshes, with no correction. The electrons' responses are plain r²SCAN's. The spectrum is of independent electrons on a finer mesh, with the empty bands raised by HSE06's shift. Tauc's line is fitted where α is 30,000 to 200,000 per cm, and no gap is given where it ends well below the cells' lowest transitions. The index is at 633 nm, from ε∞ in a finite field, with that spectrum's dispersion.", "check_against_measurements": {"summary": "Against measurements on dense films and bulk glasses of oxides and oxynitrides, this method's mean error, and its root-mean-square error in a change, were: density 1% low and 5% (45 cases); Young's modulus 18% low and 21% (29 cases); index 1% high and 3% (34 cases); dielectric constant κ 3% low and 37% (76 cases); Tauc gap 13% low and 23% (31 cases, and 1 with no value). Over amorphous materials of all sorts, they were 1% high and 2% for 50 bond lengths, and 1% high and 13% for 53 coordination numbers. No formation energy or thermal conductivity was compared.", "properties": {"density": {"bar": "met", "least_change_taken_as_resolved": "12%"}, "Young's modulus": {"bar": "missed, with an error in a change of 21% (23% among films), against a bar of 11% and 64% for predicting no change", "least_change_taken_as_resolved": "26%"}, "refractive index": {"bar": "missed, with an error in a change of 4.1% among films, against a bar of 3.5% and 19% for predicting no change", "least_change_taken_as_resolved": "7%"}, "dielectric constant κ": {"bar": "missed, with an error in a change of 37% (45% among films), against a bar of 15% and 90% for predicting no change", "least_change_taken_as_resolved": "57%"}, "Tauc gap": {"bar": "missed, with an error in a change of 23%, against a bar of 9% and 39% for predicting no change", "least_change_taken_as_resolved": "26%"}, "mean bond length": {"bar": "missed, with an error in a change of 2.7% among films, against a bar of 2% and 22% for predicting no change", "least_change_taken_as_resolved": "4%"}, "mean coordination number": {"bar": "missed, with an error in a change of 13% (15% among films), against a bar of 10% and 69% for predicting no change", "least_change_taken_as_resolved": "17%"}}}, "atoms_in_the_cell": {"Al": 18, "Hf": 4, "O": 63, "Si": 9, "Ta": 4}, "density_g_per_cm3": 4.311, "youngs_modulus_gpa": 117.252, "mean_coordination": 4.657, "mean_bond_length_angstrom": 1.834, "formation_energy_ev_per_atom": -3.154, "static_dielectric_constant": 8.089, "refractive_index": 1.722, "tauc_gap_ev": 5.517, "bulk_modulus_gpa": 82.917, "shear_modulus_gpa": 46.37, "electronic_dielectric_constant": 2.905, "hse06_gap_between_levels_at_gamma_ev": 5.599, "failures": [], "structure_from_the_learned_potential": {"cubic_cell_side_angstrom": 10.71, "positions_angstrom": {"Al": [[0.949, 4.715, 7.211], [8.029, 9.062, 2.792], [10.289, 4.683, 10.157], [9.437, 6.215, 1.724], [4.413, 8.807, 1.561], [7.866, 3.583, 0.494], [9.085, 0.926, 0.975], [8.992, 7.215, 6.332], [6.03, 5.876, 5.59], [8.61, 1.147, 3.717], [6.559, 0.44, 1.254], [10.027, 7.649, 9.438], [2.099, 9.951, 6.426], [10.633, 9.158, 4.28], [6.166, 2.239, 3.86], [9.853, 0.268, 6.393], [6.742, 3.719, 7.467], [9.11, 1.95, 8.788]], "Hf": [[0.096, 3.485, 2.524], [2.51, 4.568, 10.377], [3.146, 6.514, 6.111], [0.567, 10.48, 9.417]], "O": [[5.862, 9.298, 0.564], [3.034, 6.842, 3.809], [2.682, 4.443, 6.99], [3.138, 3.049, 8.992], [1.97, 2.937, 2.918], [10.406, 3.959, 4.389], [6.871, 0.823, 3.031], [9.035, 3.502, 9.791], [8.597, 7.554, 2.268], [3.286, 0.522, 6.158], [0.014, 5.858, 2.961], [9.168, 5.581, 5.489], [10.138, 7.603, 4.953], [7.014, 8.871, 8.806], [1.242, 8.849, 3.23], [10.092, 1.166, 10.333], [5.165, 2.937, 7.562], [7.597, 1.872, 0.716], [4.833, 7.159, 1.904], [9.015, 4.446, 1.559], [6.241, 6.878, 10.269], [4.79, 5.361, 6.82], [0.812, 8.463, 9.956], [9.421, 9.351, 9.39], [8.706, 9.702, 6.89], [0.511, 10.162, 5.659], [9.346, 1.519, 5.311], [5.324, 5.466, 4.004], [0.785, 4.154, 0.682], [5.822, 9.824, 6.346], [5.82, 1.729, 5.479], [6.349, 4.386, 0.361], [2.604, 8.573, 5.464], [9.802, 6.346, 10.646], [9.795, 1.692, 2.414], [3.387, 2.987, 0.739], [4.949, 7.483, 5.546], [3.503, 4.923, 2.136], [10.423, 0.938, 7.911], [3.838, 9.359, 3.118], [6.939, 4.976, 8.607], [9.718, 7.02, 7.873], [8.146, 10.194, 1.351], [6.685, 8.897, 3.929], [10.345, 3.66, 6.92], [2.003, 9.756, 8.147], [2.501, 7.1, 7.8], [7.834, 0.675, 8.846], [4.555, 8.37, 9.002], [9.197, 10.055, 3.776], [2.093, 0.698, 10.367], [3.17, 9.044, 0.372], [8.131, 2.68, 7.356], [4.712, 2.73, 3.1], [1.114, 5.787, 5.677], [4.643, 0.671, 8.698], [2.655, 6.499, 10.51], [7.087, 4.458, 5.923], [7.251, 7.353, 5.988], [7.846, 2.88, 4.013], [0.91, 4.851, 8.991], [4.442, 5.005, 9.3], [4.938, 0.933, 0.757]], "Si": [[8.186, 9.884, 8.443], [2.692, 8.495, 3.805], [5.91, 8.402, 9.866], [3.441, 3.298, 2.367], [4.299, 6.108, 2.945], [10.55, 5.869, 4.606], [4.048, 4.119, 7.86], [6.19, 8.534, 5.396], [6.003, 5.353, 9.839]], "Ta": [[4.981, 0.75, 6.784], [2.716, 8.086, 9.532], [3.731, 1.463, 10.161], [8.885, 3.533, 5.67]]}}, "structure_relaxed_by_dft": {"cubic_cell_side_angstrom": 10.704, "positions_angstrom": {"Al": [[0.958, 4.702, 7.202], [8.028, 9.059, 2.791], [10.289, 4.682, 10.128], [9.434, 6.209, 1.719], [4.415, 8.812, 1.555], [7.855, 3.584, 0.505], [9.081, 0.923, 0.968], [8.995, 7.212, 6.325], [6.025, 5.878, 5.593], [8.609, 1.154, 3.715], [6.556, 0.443, 1.254], [10.019, 7.645, 9.434], [2.103, 9.957, 6.413], [10.63, 9.151, 4.274], [6.162, 2.241, 3.857], [9.852, 0.274, 6.376], [6.739, 3.71, 7.468], [9.108, 1.949, 8.782]], "Hf": [[0.087, 3.489, 2.516], [2.51, 4.567, 10.385], [3.141, 6.502, 6.104], [0.561, 10.474, 9.41]], "O": [[5.869, 9.296, 0.557], [3.041, 6.836, 3.81], [2.687, 4.425, 6.973], [3.138, 3.052, 8.999], [1.953, 2.94, 2.94], [10.41, 3.974, 4.391], [6.872, 0.825, 3.032], [9.027, 3.5, 9.791], [8.6, 7.547, 2.283], [3.295, 0.528, 6.135], [0.026, 5.848, 2.944], [9.158, 5.581, 5.481], [10.142, 7.594, 4.949], [7.007, 8.858, 8.781], [1.243, 8.835, 3.219], [10.078, 1.169, 10.317], [5.166, 2.93, 7.573], [7.591, 1.871, 0.709], [4.82, 7.157, 1.888], [8.994, 4.447, 1.574], [6.252, 6.875, 10.27], [4.789, 5.352, 6.82], [0.805, 8.461, 9.96], [9.411, 9.343, 9.374], [8.699, 9.706, 6.871], [0.516, 10.159, 5.647], [9.352, 1.531, 5.3], [5.336, 5.472, 4.0], [0.772, 4.15, 0.678], [5.822, 9.817, 6.351], [5.842, 1.74, 5.483], [6.332, 4.377, 0.368], [2.606, 8.569, 5.463], [9.799, 6.338, 10.636], [9.782, 1.699, 2.407], [3.363, 2.97, 0.753], [4.946, 7.478, 5.557], [3.499, 4.915, 2.138], [10.408, 0.935, 7.9], [3.846, 9.354, 3.119], [6.935, 4.966, 8.608], [9.719, 7.011, 7.867], [8.147, 10.185, 1.351], [6.684, 8.891, 3.928], [10.344, 3.648, 6.927], [1.987, 9.761, 8.132], [2.5, 7.087, 7.799], [7.819, 0.677, 8.84], [4.554, 8.354, 8.992], [9.194, 10.054, 3.775], [2.069, 0.693, 10.385], [3.183, 9.062, 0.362], [8.13, 2.676, 7.353], [4.696, 2.722, 3.116], [1.118, 5.778, 5.674], [4.62, 0.663, 8.689], [2.643, 6.499, 10.522], [7.085, 4.46, 5.93], [7.251, 7.348, 5.986], [7.84, 2.887, 4.008], [0.927, 4.845, 8.981], [4.435, 5.013, 9.302], [4.937, 0.925, 0.76]], "Si": [[8.176, 9.88, 8.427], [2.694, 8.49, 3.803], [5.913, 8.397, 9.854], [3.425, 3.287, 2.379], [4.304, 6.102, 2.939], [10.55, 5.852, 4.594], [4.044, 4.116, 7.863], [6.186, 8.529, 5.398], [5.998, 5.354, 9.84]], "Ta": [[4.985, 0.76, 6.784], [2.71, 8.078, 9.528], [3.714, 1.453, 10.169], [8.879, 3.541, 5.667]]}}, "run_times": ["melt and quench on the learned potential PET-MAD-S 1.6 (with VASP's single points, to correct its pressure), 6 runs (98 to 101 atoms): 2,833 to 6,405 s each on 4 vCPUs (AMD EPYC, Intel Xeon).", "r²SCAN+rVV10 relaxation in VASP, 6 runs (98 to 101 atoms): 330 to 981 s each on 16 vCPUs (AMD EPYC).", "r²SCAN response to a field in VASP, 4 runs (98 to 101 atoms): 1,371 to 2,541 s each on 16 vCPUs (AMD EPYC).", "r²SCAN+rVV10 force constants in VASP, 4 runs (98 to 101 atoms): 407 to 955 s each on 16 vCPUs (AMD EPYC).", "r²SCAN+rVV10 elastic constants in VASP, 6 runs (98 to 101 atoms): 738 to 1,047 s each on 16 vCPUs (AMD EPYC, Intel Xeon).", "HSE06 levels in VASP, 4 runs (98 to 101 atoms): 117 to 204 s each on 16 vCPUs (AMD EPYC, Intel Xeon).", "r²SCAN optical spectrum in VASP, 4 runs (98 to 101 atoms): 398 to 1,454 s each on 16 vCPUs (AMD EPYC, Intel Xeon)."]}